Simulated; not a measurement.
{"title": "Co-reactant's ligand exchange, on hydroxylated β-Ga₂O₃(010), with 5.8 terminal OH and 5.8 bridging OH per nm²: first SnMe(NMe₂)₃ binds at O–H and loses NMe₂ as HNMe₂; and in this step H₂O replaces the grafted group's NMe₂ with OH, releasing HNMe₂", "sort": "co-reactant's ligand exchange", "process": "Steps of this sort occur in a co-reactant's half-cycle of atomic layer deposition. These molecules and this surface are one of many combinations that were calculated for comparison, and need not be a working process.", "equation": "O–SnMe(NMe₂)₂* + H₂O → O–SnMe(NMe₂)(OH)* + HNMe₂", "notation": "A star marks what is bound to the surface. The atoms before a grafted atom count the surface's hydrogens that its ligands have taken, and it may be bonded to more. Me is methyl and NMe₂ is dimethylamido.", "surface": "hydroxylated β-Ga₂O₃(010), with 5.8 terminal OH and 5.8 bridging OH per nm², carrying the product of O–H* + SnMe(NMe₂)₃ → O–SnMe(NMe₂)₂* + HNMe₂. Its Sn atom is bonded to one O and one OH of the face's own", "molecules": ["SnMe(NMe₂)₃, tris(dimethylamido)(methyl)tin", "H₂O, water", "HNMe₂, dimethylamine"], "series": [{"series": "on several surfaces: first SnMe(NMe₂)₃ binds at X–H and loses NMe₂ as HNMe₂; and in this step H₂O replaces the grafted group's NMe₂ with OH, releasing HNMe₂", "what_changes": "the surface", "here": "hydroxylated β-Ga₂O₃(010), with 5.8 terminal OH and 5.8 bridging OH per nm²"}, {"series": "on hydroxylated β-Ga₂O₃(010), with 5.8 terminal OH and 5.8 bridging OH per nm²: first a precursor of Sn binds at O–H and loses NMe₂ as HNMe₂; and in this step H₂O replaces the grafted group's NMe₂ with OH, releasing HNMe₂", "what_changes": "the rest of the precursor", "here": "SnMe(NMe₂)₃"}], "method": {"slab": "The slab was cut from the bulk crystal, with 6 planes, of which the lowest 2 are held. Water was split on it, at places that were sought with the learned potential PET-MAD and ranked in r²SCAN+rVV10. Its back has the same ending, which is held too. The cell has r²SCAN+rVV10's own lattice constants. For this record DFT relaxed all but the 64 held atoms of the slab's 190 (Ga₄₈SnC₅H₄₆N₂O₈₈), in a periodic cell of 11.59 by 12.21 Å at 104° (1.37 nm²) that is 27.5 Å high.", "dft": "Plane-wave PAW DFT in our DFT code, with a cutoff of 540 eV (around which the plane waves fade out), the Γ point alone, Gaussian smearing of 0.01 eV and a dipole correction. Each gas is one molecule in a box, at the same cutoff. Structures were converged on r²SCAN+rVV10's own forces, to 0.03 eV/Å unless a doubt says otherwise, by our optimiser, in which a learned potential only chooses the next point. Each energy is then a single point with a search for lower electronic states, magnetic ones included. The values in HSE06-D3(BJ), rev-vdW-DF2, RPBE and ωB97M-V are such single points on r²SCAN+rVV10's structures, and not those methods' own minima or saddles. RPBE has no dispersion term, so can put a state that dispersion binds, as it does a large adsorbed molecule, far too high.", "search": "Paths were searched with the potential PET-MAD (PET-MAD-S 1.6, learned from r²SCAN without spin), with D3(BJ) added. From 8 choices of reacting atoms it relaxed 224 poses with the bonds half made, tried to climb from 32 of them to saddles, and drove the bonds from 20 other starts, and found 21 paths, repeats included. The choices were of these sorts: at the grafted Sn, with the molecule's hydrogen going straight to the NMe₂; at the grafted Sn, with the molecule's proton passed on by an OH bonded to one Ga; at the grafted Sn, with the molecule's proton passed on by an OH bonded to two Ga; at the grafted Sn, with the molecule's proton passed on by an OH bonded to one Ga and one Sn. A second learned potential made 183 further searches for saddles and relaxed 200 poses of the adsorbed gas. The path that is given began as the second potential's proposal. 7 of the lowest paths were then tried in DFT. The record gives one that runs downhill from the gas if there is one, and otherwise the lowest, preferring those without side reactions. Each saddle has a negative curvature in DFT, and was followed down on both sides. A lower path, or another reaction altogether, may exist. Any barrier between the gas and the path's start wasn't searched for in DFT.", "zero_point_terms": "They are harmonic, from the vibrations of 17 atoms at and around the reacting bonds, with all the others held. Each is for r²SCAN+rVV10's own states, and needn't suit a method whose value is between others. None is given for a value whose free molecule isn't wholly among those atoms.", "warnings": "The optimiser's points go through the program's interface for dynamics, which can warn of a trajectory's energy whenever the search jumps to an unrelated structure. A real change of electronic state at a given structure shows against its single point, and is then listed as a doubt."}, "known_errors": ["This sort of step missed our check against measurements. Against 4 measured apparent activation energies, of silanes with silica's OH and of water with Al–CH₃, with zero-point terms added, r²SCAN+rVV10 was off by 0.27 eV on average (31% of their mean size), and too low in 2. On the same structures the error was 0.26 eV (30%) in HSE06-D3(BJ), 0.28 eV (33%) in rev-vdW-DF2, 0.48 eV (56%) in RPBE. Of 5 differences over 0.3 eV between those cases, r²SCAN+rVV10 had the right sign in 3, and was off by 0.45 eV (55%) on average. One reference was measured in supercritical CO₂, and one is our slope through two measured rates. No barrier of a metal precursor, or on a nitride, was checked. As a rough test of energies, one molecule's ligand exchanges in r²SCAN+rVV10 released this share of a whole cycle's measured heat, which includes the film's condensation: 72% for Al₂O₃.", "In 97 random steps of this kind, searched with one potential, a second search with twice the tries found a path more than 0.1 eV lower, or one with no barrier, in 16, where barriers averaged 0.9 eV. Three slower ones hadn't ended, and neither search can find a mechanism that wasn't among its routes.", "On our structures, mostly of non-metals, VASP's single points repeated 133 of r²SCAN+rVV10's barriers to 0.008 eV on average (1% of their mean size), and 159 reaction energies to 0.012 eV (1%). A finer k-mesh moved such values by under 0.01 eV on average (under 1%), and by 0.17 eV at most.", "Energies are electronic ones, extrapolated to no smearing, with no zero-point, thermal or entropy terms and no spin–orbit coupling. They hold for this slab and coverage, and the slab's size wasn't varied for this case."], "doubts": ["Some of these results are doubtful; see the notes after them."], "reacting_bonds": {"site_and_mechanism": "at the grafted Sn, with the molecule's proton passed on by an OH bonded to one Ga", "bonds_to_form": ["Sn168–O191", "H192–O154", "H160–N174"], "bonds_to_break": ["O191–H192", "O154–H160"], "bonds_free_to_break_or_stay": ["Ga127–N174", "Sn168–N174"]}, "outcome": "One saddle was found on the path.", "values": [{"quantity": "barrier", "definition": "The energy of the saddle less that of the adsorbed complex. The path itself starts 0.60 eV above the latter, and no barrier between those two was calculated.", "eV": {"r²SCAN+rVV10": 0.86, "HSE06-D3(BJ)": 0.82, "rev-vdW-DF2": 0.7, "RPBE": 0.38, "ωB97M-V": 0.95}, "agreement": "The slab's 4 methods with dispersion span 0.25 eV, or 29% of r²SCAN+rVV10's value.", "zero_point_term_to_add_eV": {"r²SCAN+rVV10": -0.09}}, {"quantity": "saddle's energy from the gas", "definition": "The energy of the saddle less that of the reactants apart. It's negative where the saddle lies below the gas's level.", "eV": {"r²SCAN+rVV10": -0.02, "HSE06-D3(BJ)": 0.08, "rev-vdW-DF2": 0.01, "RPBE": 0.35, "ωB97M-V": 0.16}, "agreement": "The slab's 4 methods with dispersion lie on both sides of zero, and span 0.18 eV.", "zero_point_term_to_add_eV": {"r²SCAN+rVV10": 0.04}}, {"quantity": "reverse barrier", "definition": "The energy of the saddle less that of the path's end.", "eV": {"r²SCAN+rVV10": 0.69, "HSE06-D3(BJ)": 0.61, "rev-vdW-DF2": 0.6, "RPBE": 0.56, "ωB97M-V": 0.7}, "agreement": "The slab's 4 methods with dispersion span 0.10 eV, or 14% of r²SCAN+rVV10's value.", "zero_point_term_to_add_eV": {"r²SCAN+rVV10": -0.12}}, {"quantity": "adsorption energy", "definition": "The energy of the adsorbed complex less that of the reactants apart. It's negative where the gas binds, before it reacts. Only places near the reacting sites were searched.", "eV": {"r²SCAN+rVV10": -0.88, "HSE06-D3(BJ)": -0.73, "rev-vdW-DF2": -0.69, "RPBE": -0.02, "ωB97M-V": -0.79}, "agreement": "The slab's 4 methods with dispersion agree on the sign, and span 0.19 eV, or 22% of r²SCAN+rVV10's value.", "zero_point_term_to_add_eV": {"r²SCAN+rVV10": 0.13}}, {"quantity": "reaction energy", "definition": "The energy of the products apart less that of the reactants apart. It's negative where the step releases energy. The surface after was relaxed from this path's end, and may not be in its lowest form.", "eV": {"r²SCAN+rVV10": -0.87, "HSE06-D3(BJ)": -0.78, "rev-vdW-DF2": -0.82, "RPBE": -1.44, "ωB97M-V": -0.78}, "agreement": "The slab's 4 methods with dispersion agree on the sign, and span 0.09 eV, or 10% of r²SCAN+rVV10's value. RPBE, without dispersion, has the same sign as r²SCAN+rVV10."}, {"quantity": "reaction energy to the lowest product found", "definition": "The same equation's energy, to the lowest product of a separate search over sites and conformers, which a learned potential proposed and DFT relaxed. No path to that product was calculated. This case's series take this value. Its route or site, before it relaxed: at the grafted Sn, with the molecule's hydrogen going straight to the NMe₂. In it Ga127 is bonded to O129, O107, O135, O154, O112 and O191; Sn168 is bonded to O135, O191, C169, N183, O152 and O154; O191 is bonded to H193, Ga127 and Sn168.", "eV": {"r²SCAN+rVV10": -0.99, "HSE06-D3(BJ)": -0.91, "rev-vdW-DF2": -0.9, "RPBE": -1.59, "ωB97M-V": -0.95}, "agreement": "The slab's 4 methods with dispersion agree on the sign, and span 0.09 eV, or 9% of r²SCAN+rVV10's value. RPBE, without dispersion, has the same sign as r²SCAN+rVV10."}, {"quantity": "reaction energy before anything leaves", "definition": "The energy of the path's end less that of the reactants apart.", "eV": {"r²SCAN+rVV10": -0.71, "HSE06-D3(BJ)": -0.52, "rev-vdW-DF2": -0.59, "RPBE": -0.21, "ωB97M-V": -0.54}, "agreement": "The slab's 4 methods with dispersion agree on the sign, and span 0.19 eV, or 27% of r²SCAN+rVV10's value. RPBE, without dispersion, has the same sign as r²SCAN+rVV10.", "zero_point_term_to_add_eV": {"r²SCAN+rVV10": 0.16}}, {"quantity": "desorption energy of what leaves", "definition": "The energy of the products apart less that of the path's end. It includes the surface's relaxation afterwards, and no barrier to it was searched for.", "eV": {"r²SCAN+rVV10": -0.16, "HSE06-D3(BJ)": -0.26, "rev-vdW-DF2": -0.24, "RPBE": -1.23, "ωB97M-V": -0.24}, "agreement": "The slab's 4 methods with dispersion agree on the sign, and span 0.10 eV, or 62% of r²SCAN+rVV10's value. RPBE, without dispersion, has the same sign as r²SCAN+rVV10."}], "rate_constants": {"about": "log₁₀ of rates in s⁻¹ over one saddle at one site, by harmonic transition-state theory. Each takes its method's energies, and r²SCAN+rVV10's quantum vibrations of the atoms that the zero-point terms cover, with those under 50 cm⁻¹ raised to that. The spread is that of the methods with dispersion. It isn't the whole error, since tunnelling, other paths, anharmonic motion and the other atoms' entropy are left out. None is given where a barrier is too low for the theory, or from a molecule that the method binds by under 3kT. They haven't been checked against measurements, and aren't rates of growth or etching.", "tables": [{"of": "From the gas over the saddle. It's for a free site and an ideal gas at 1 Torr, and holds while adsorbed molecules mostly desorb again. None is given where they would mostly fill the site.", "rates": [{"celsius": 100, "log10_per_second": {"r²SCAN+rVV10": 1.7, "HSE06-D3(BJ)": 0.3, "rev-vdW-DF2": 1.3, "RPBE": -3.3, "ωB97M-V": -0.7}, "spread_in_decades": 2.4}, {"celsius": 200, "log10_per_second": {"r²SCAN+rVV10": 1.7, "HSE06-D3(BJ)": 0.6, "rev-vdW-DF2": 1.3, "RPBE": -2.3, "ωB97M-V": -0.3}, "spread_in_decades": 2.0}, {"celsius": 300, "log10_per_second": {"r²SCAN+rVV10": 1.6, "HSE06-D3(BJ)": 0.7, "rev-vdW-DF2": 1.4, "RPBE": -1.7, "ωB97M-V": 0.0}, "spread_in_decades": 1.6}, {"celsius": 400, "log10_per_second": {"r²SCAN+rVV10": 1.6, "HSE06-D3(BJ)": 0.8, "rev-vdW-DF2": 1.4, "RPBE": -1.2, "ωB97M-V": 0.3}, "spread_in_decades": 1.3}]}, {"of": "From the adsorbed complex over the saddle. The molecule can desorb instead, so this doesn't rank gases by how readily they react.", "rates": [{"celsius": 100, "log10_per_second": {"r²SCAN+rVV10": 2.2, "HSE06-D3(BJ)": 2.8, "rev-vdW-DF2": 4.3, "RPBE": null, "ωB97M-V": 1.0}, "spread_in_decades": 3.3}, {"celsius": 200, "log10_per_second": {"r²SCAN+rVV10": 4.3, "HSE06-D3(BJ)": 4.8, "rev-vdW-DF2": 6.0, "RPBE": null, "ωB97M-V": 3.4}, "spread_in_decades": 2.6}, {"celsius": 300, "log10_per_second": {"r²SCAN+rVV10": 5.8, "HSE06-D3(BJ)": 6.2, "rev-vdW-DF2": 7.1, "RPBE": null, "ωB97M-V": 5.0}, "spread_in_decades": 2.1}, {"celsius": 400, "log10_per_second": {"r²SCAN+rVV10": 6.7, "HSE06-D3(BJ)": 7.1, "rev-vdW-DF2": 7.9, "RPBE": null, "ωB97M-V": 6.1}, "spread_in_decades": 1.8}]}]}, "states": {"about": "All of these are r²SCAN+rVV10's, unless a key names another method. An atom's number is its place in the cell, and a bonded neighbour is any atom within about 1.3 times the sum of the covalent radii, which at a saddle can be a mere contact. Energies count from the surface before the step, with any arriving gas far away. An imaginary wavenumber is from DFT's curvature along a direction that the optimiser's model gave, so its size is a lower limit. Stiff vibrations are the harmonic ones above 1300 cm⁻¹, of the atoms around the reacting bonds alone. A slab's gap and edges are those of the whole thin slab at its k-points, surface states and underside included, so they aren't the material's own. Where a molecule has no bound empty level, its LUMO is a state of its box. The dipole is the whole cell's, and is positive where its positive end is on top.", "in_order": [{"state": "the surface before the step", "is": "a minimum", "lengths_Å": {"H160–N174": 3.35, "O154–H160": 0.97, "Ga127–N174": 2.17, "Sn168–N174": 2.19}, "stiff_vibrations_per_cm": [3628], "bonded_neighbours_Å": {"Ga127": "O129 1.90, O154 1.94, O107 1.96, O135 1.97, O112 2.23, N174 2.17", "O154": "H160 0.97, Ga127 1.94", "H160": "O154 0.97", "Sn168": "O135 2.01, O152 2.20, N183 2.15, N174 2.19, C169 2.16", "N174": "C173 1.46, C175 1.48, Ga127 2.17, Sn168 2.19"}, "bader_charges_e": {"Ga127": 1.98, "O154": -1.3, "H160": 0.6, "Sn168": 2.16, "N174": -1.21}, "gap_eV": {"r²SCAN+rVV10": 3.13, "HSE06-D3(BJ)": 4.11}, "band_edges_from_the_vacuum_eV": {"r²SCAN+rVV10": {"highest_filled": -5.71, "lowest_empty": -2.58}, "HSE06-D3(BJ)": {"highest_filled": -6.31, "lowest_empty": -2.2}}, "dipole_e_Å": 0.61}, {"state": "the arriving gas", "is": "a molecule of H₂O", "lengths_Å": {"O191–H192": 0.96}, "stiff_vibrations_per_cm": [1642, 3811, 3913], "bonded_neighbours_Å": {"O191": "H192 0.96, H193 0.96", "H192": "O191 0.96"}, "bader_charges_e": {"O191": -1.13, "H192": 0.57}, "homo_lumo_gap_eV": {"r²SCAN+rVV10": 7.22, "HSE06-D3(BJ)": 7.97}}, {"state": "the adsorbed complex", "is": "a minimum off the path, the lowest that was found with the gas whole, which may lie at another site", "energy_eV": -0.88, "lengths_Å": {"O191–H192": 0.97, "O191–Ga125": 2.13, "H192–Ga125": 2.45}, "stiff_vibrations_per_cm": [1621, 3599, 3611, 3682], "bonded_neighbours_Å": {"Ga125": "O137 1.88, O132 1.91, O105 1.92, O152 1.97, O113 2.11, O191 2.13", "O191": "H192 0.97, H193 0.97, Ga125 2.13", "H192": "O191 0.97"}, "bader_charges_e": {"Ga125": 2.04, "O191": -1.2, "H192": 0.62, "sum over the atoms from the gas": 0.04}, "gap_eV": {"r²SCAN+rVV10": 2.96, "HSE06-D3(BJ)": 3.94}, "dipole_e_Å": 0.54, "other_bonds_since_the_reactants": "Ga125–O191 formed"}, {"state": "the path's start", "is": "a minimum", "energy_eV": -0.28, "lengths_Å": {"Sn168–O191": 4.2, "H192–O154": 1.68, "H160–N174": 1.8, "O191–H192": 1.0, "O154–H160": 0.99, "Ga127–N174": 3.22, "Sn168–N174": 2.1}}, {"state": "the saddle", "is": "a saddle", "energy_eV": -0.02, "lengths_Å": {"Sn168–O191": 2.78, "H192–O154": 1.34, "H160–N174": 1.66, "O191–H192": 1.09, "O154–H160": 1.01, "Ga127–N174": 3.26, "Sn168–N174": 2.12}, "angles_deg": {"H192–O191–Sn168": 90, "N174–Sn168–O191": 80, "O191–H192–O154": 164, "H160–O154–H192": 88, "O154–H160–N174": 159, "Ga127–N174–H160": 41, "Sn168–N174–H160": 98}, "imaginary_wavenumber_per_cm": 87, "stiff_vibrations_per_cm": [1418, 1518, 1825, 2899, 3849], "bonded_neighbours_Å": {"Ga127": "O107 1.86, O129 1.89, O154 1.90, O135 1.91, O112 2.08", "O154": "H160 1.01, Ga127 1.90", "H160": "O154 1.01", "Sn168": "O135 2.11, O152 2.14, N174 2.12, N183 2.21, C169 2.17", "N174": "C173 1.45, C175 1.45, Sn168 2.12", "O191": "H193 0.96, H192 1.09", "H192": "O191 1.09"}, "bader_charges_e": {"Ga127": 1.98, "O154": -1.28, "H160": 0.59, "Sn168": 2.19, "N174": -1.24, "O191": -1.25, "H192": 0.64}, "gap_eV": {"r²SCAN+rVV10": 2.42, "HSE06-D3(BJ)": 3.45}, "dipole_e_Å": 0.49}, {"state": "the path's end", "is": "a minimum", "energy_eV": -0.71, "lengths_Å": {"Sn168–O191": 2.14, "H192–O154": 0.97, "H160–N174": 1.05, "O191–H192": 1.83, "O154–H160": 1.63, "Ga127–N174": 3.3, "Sn168–N174": 2.32}, "stiff_vibrations_per_cm": [1416, 1556, 2841, 3670, 3829], "bonded_neighbours_Å": {"Ga127": "O107 1.87, O129 1.89, O154 1.90, O135 1.91, O112 2.06", "O154": "H192 0.97, Ga127 1.90", "H160": "N174 1.05", "Sn168": "O152 2.10, O135 2.13, O191 2.14, C169 2.19, N183 2.27, N174 2.32", "N174": "H160 1.05, C175 1.47, C173 1.47, Sn168 2.32", "O191": "H193 0.96, Sn168 2.14", "H192": "O154 0.97"}, "bader_charges_e": {"Ga127": 1.97, "O154": -1.27, "H160": 0.49, "Sn168": 2.25, "N174": -1.17, "O191": -1.25, "H192": 0.6}, "gap_eV": {"r²SCAN+rVV10": 3.28, "HSE06-D3(BJ)": 4.24}, "dipole_e_Å": 0.68}, {"state": "the surface after the step", "is": "a minimum", "lengths_Å": {"Sn168–O191": 2.38, "H192–O154": 0.96, "O191–H192": 2.77}, "stiff_vibrations_per_cm": [3803, 3828], "bonded_neighbours_Å": {"Ga127": "O129 1.88, O135 1.92, O107 1.95, O112 2.02, O191 2.03, O154 2.08", "O154": "H192 0.96, Ga127 2.08, Sn168 2.15", "Sn168": "O135 2.00, O154 2.15, O152 2.19, O191 2.38, C169 2.14, N183 2.19", "O191": "H193 0.96, Ga127 2.03, Sn168 2.38", "H192": "O154 0.96"}, "bader_charges_e": {"Ga127": 2.03, "O154": -1.23, "Sn168": 2.26, "O191": -1.27, "H192": 0.56}, "gap_eV": {"r²SCAN+rVV10": 3.45, "HSE06-D3(BJ)": 4.47}, "band_edges_from_the_vacuum_eV": {"r²SCAN+rVV10": {"highest_filled": -6.21, "lowest_empty": -2.76}, "HSE06-D3(BJ)": {"highest_filled": -6.85, "lowest_empty": -2.38}}, "dipole_e_Å": 0.49, "other_bonds_since_the_reactants": "Ga127–O191 and O154–Sn168 formed"}, {"state": "the leaving gas", "is": "a molecule of C₂H₇N", "lengths_Å": {"H160–N174": 1.01}, "stiff_vibrations_per_cm": [1477, 3516], "bonded_neighbours_Å": {"H160": "N174 1.01", "N174": "H160 1.01, C173 1.45, C175 1.45"}, "bader_charges_e": {"H160": 0.34, "N174": -1.03}, "homo_lumo_gap_eV": {"r²SCAN+rVV10": 5.15, "HSE06-D3(BJ)": 5.61}}]}, "structures": {"about": "Positions in Å of the reacting groups and the atoms that hold them, with the vacuum along +z. The slab is periodic in its plane, so two bonded atoms may be printed a cell apart. The minima and saddles are r²SCAN+rVV10's.", "the path's start": "O107 4.37 7.83 14.04; O112 7.05 7.97 14.13; Ga127 5.42 7.92 15.57; O129 5.88 9.75 15.54; O135 5.91 6.10 15.79; O152 4.67 3.89 16.71; O154 4.33 8.12 17.08; H160 4.97 7.95 17.81; Sn168 5.90 5.37 17.73; C169 4.74 4.73 19.43; C173 7.50 8.08 18.04; N174 6.44 7.23 18.54; C175 6.21 7.49 19.95; H176 7.73 7.86 17.00; H177 8.44 7.95 18.61; H178 7.22 9.14 18.11; H179 5.31 7.01 20.31; H180 7.05 7.17 20.59; H181 6.09 8.57 20.11; N183 7.75 4.23 17.72; O191 2.04 7.03 17.74; H192 2.79 7.66 17.58; H193 1.20 7.49 17.84", "the saddle": "O107 4.38 7.84 14.06; O112 7.05 7.96 14.14; Ga127 5.50 7.93 15.54; O129 5.90 9.77 15.51; O135 5.84 6.07 15.85; O152 4.58 3.88 16.81; O154 4.49 8.31 17.11; H160 5.18 8.08 17.80; Sn168 5.85 5.29 17.81; C169 5.13 4.38 19.65; C173 7.46 8.00 18.17; N174 6.33 7.19 18.60; C175 6.07 7.40 20.02; H176 7.72 7.80 17.13; H177 8.36 7.82 18.78; H178 7.22 9.07 18.26; H179 5.15 6.90 20.32; H180 6.88 7.05 20.67; H181 5.94 8.47 20.21; N183 7.78 4.23 17.69; O191 3.31 6.41 17.98; H192 3.71 7.36 17.61; H193 2.69 6.56 18.70", "the path's end": "O107 4.38 7.84 14.06; O112 7.05 7.95 14.13; Ga127 5.53 7.94 15.52; O129 5.94 9.79 15.48; O135 5.82 6.09 15.88; O152 4.57 3.80 16.82; O154 4.57 8.52 17.05; H160 5.54 7.85 18.17; Sn168 5.68 5.27 17.84; C169 5.28 4.39 19.80; C173 7.52 8.07 18.27; N174 6.31 7.34 18.67; C175 6.06 7.49 20.11; H176 7.77 7.85 17.23; H177 8.37 7.78 18.89; H178 7.36 9.15 18.38; H179 5.08 7.10 20.36; H180 6.82 6.95 20.69; H181 6.10 8.55 20.39; N183 7.70 4.25 17.66; O191 3.77 6.21 17.95; H192 3.86 7.93 17.35; H193 3.20 5.71 18.55"}, "notes_on_the_results": {"doubts": ["The prepared surface is metastable. ", "The path's start lies 0.60 eV above the adsorbed complex. No path up to it was converged, so a higher saddle may lie there. Or a much easier way may start from that complex.", "What leaves is still bonded at the path's end (Sn168–N174), yet its leaving costs little or nothing. The surface's rearrangement afterwards probably hides that cost, so the desorption energy and the largest rise may be far too low.", "In the adsorbed complex, from which the barrier counts, the gas is bonded to Ga125 and not to the reacting site. It binds there by 0.88 eV in r²SCAN+rVV10, so much of that value may be its release, and not the reaction's own barrier."]}, "run_times": ["search for the lowest product with the learned potential PET-MAD and D3(BJ), 2 runs (193 to 200 atoms): 743 to 893 s each on 16 vCPUs (AMD EPYC).", "first guesses at the step's saddles with the learned potential PET-MAD and D3(BJ), 2 runs (193 to 200 atoms): 1,129 to 1,278 s each on 16 vCPUs (AMD EPYC).", "relaxations with a learned potential, and not DFT, 3 runs (183 to 193 atoms): 41 to 73 s each on one shared H100.", "checks of the proposed structures with the learned potential PET-MAD and D3(BJ), 3 runs (193 to 200 atoms): 86 to 761 s each on 8 vCPUs (AMD EPYC, Intel Xeon).", "r²SCAN+rVV10 relaxation in our DFT code, with the learned potential PET-MAD choosing the steps, 15 runs (168 to 193 atoms): 45 to 595 s each on 16 vCPUs (AMD EPYC, Intel Xeon).", "r²SCAN+rVV10 single point in our DFT code, with a search for lower electronic states, 18 runs (168 to 193 atoms): 77 to 310 s each on 16 vCPUs (AMD EPYC, AMD EPYC 9755, Intel Xeon).", "r²SCAN+rVV10 relaxation of a molecule in our DFT code, with the learned potential PET-MAD choosing the steps (32 atoms): 41 s on 16 vCPUs (Intel Xeon).", "r²SCAN+rVV10 single point of a molecule in our DFT code, with a search for lower electronic states (32 atoms): 67 s on 16 vCPUs (Intel Xeon).", "search for the step's paths with the learned potential PET-MAD and D3(BJ) (193 atoms): 12,845 s on 16 vCPUs (AMD EPYC).", "searches for saddles and their ends with a learned potential, and not DFT, 3 runs (193 atoms): 42 to 797 s each on one shared H100.", "turning groups about their bonds, with no energies: 5 s on 4 vCPUs (AMD EPYC).", "r²SCAN+rVV10 relaxation of a molecule in our DFT code, with the learned potential PET-MAD choosing the steps, 3 runs (3 to 10 atoms): 12 to 32 s each on 8 vCPUs (AMD EPYC, Intel Xeon).", "r²SCAN+rVV10 single point of a molecule in our DFT code, with a search for lower electronic states, 3 runs (3 to 10 atoms): 15 to 47 s each on 8 vCPUs (AMD EPYC, Intel Xeon).", "r²SCAN+rVV10 search for saddles and their ends in our DFT code, with the learned potential PET-MAD choosing the steps (193 atoms): 1,715 s on 16 vCPUs (AMD EPYC).", "rev-vdW-DF2 single point in our DFT code, with a search for lower electronic states, 2 runs (183 to 190 atoms): 67 to 100 s each on 16 vCPUs (AMD EPYC).", "RPBE single point in our DFT code, with a search for lower electronic states, 2 runs (183 to 190 atoms): 35 to 53 s each on 16 vCPUs (AMD EPYC).", "HSE06-D3(BJ) single point in our DFT code, with a search for lower electronic states, 2 runs (183 to 190 atoms): 17 to 18 s each on one H100.", "ωB97M-V single point in our DFT code, with a search for lower electronic states, 2 runs (183 to 190 atoms): 36 to 44 s each on one H100.", "rev-vdW-DF2 single point of a molecule in our DFT code, with a search for lower electronic states, 2 runs (3 to 10 atoms): 11 to 27 s each on 8 vCPUs (AMD EPYC).", "RPBE single point of a molecule in our DFT code, with a search for lower electronic states, 2 runs (3 to 10 atoms): 6 to 12 s each on 8 vCPUs (AMD EPYC).", "HSE06-D3(BJ) single point of a molecule in our DFT code, with a search for lower electronic states, 2 runs (3 to 10 atoms): 12 to 25 s each on 8 vCPUs (AMD EPYC).", "ωB97M-V single point of a molecule in our DFT code, with a search for lower electronic states, 2 runs (3 to 10 atoms): 34 to 101 s each on 8 vCPUs (AMD EPYC, Intel Xeon).", "rev-vdW-DF2 single points on 4 structures in our DFT code, with a search for lower electronic states (193 atoms): 376 s on 16 vCPUs (AMD EPYC).", "RPBE single points on 4 structures in our DFT code, with a search for lower electronic states (193 atoms): 192 s on 16 vCPUs (AMD EPYC).", "HSE06-D3(BJ) single points on 4 structures in our DFT code, with a search for lower electronic states (193 atoms): 98 s on one H100.", "ωB97M-V single points on 4 structures in our DFT code, with a search for lower electronic states (193 atoms): 144 s on one H100.", "r²SCAN+rVV10 force constants by finite differences in our DFT code, 5 runs (183 to 193 atoms): 887 to 3,339 s each on 16 vCPUs (AMD EPYC, Intel Xeon).", "r²SCAN+rVV10 force constants by finite differences in our DFT code, 2 runs (3 to 10 atoms): 35 to 159 s each on 8 vCPUs (AMD EPYC)."]}